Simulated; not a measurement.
{"formula": "InSbS3", "space_group": "Pnma", "property": "band gap's change with temperature", "method": {"name": "the non-adiabatic theory of Allen, Heine and Cardona, with r²SCAN's electrons and harmonic phonons from displaced atoms in a supercell", "program": "VASP 6.6.1, with our DFT code for the Born charges and the electronic permittivity; UPET 0.3.1 for the learned potentials; phonopy 4.13.0 to test the phonons; and our own scripts for the force constants, the longest polar waves and Fröhlich's estimate", "known_error": "In our tests on tetrahedral group IV, III–V and II–VI semiconductors, 12 slopes near 300 K were typically 12% off measurement, mostly too gentle, and 15 zero-point shifts 40% off (most against the values in Miglio et al., arXiv:2011.12765), mostly too large in size, but other crystals may err far more: in LiH the method missed nearly all of the gap's measured fall from 0 to 300 K."}, "notes": ["Each shift, and each change of the cell, is from the static crystal, whose atoms are at rest. A band edge's shift is positive upward in energy. The edges' wave vectors are the ground state's, and a real or warm crystal may order its valleys otherwise. Excitons, spin–orbit coupling and the phonons' anharmonicity are left out.", "Any expansion would have been doubtful here, as the learned potential that gives it has no dispersion, which layers, chains and molecules need.", "The phonons were calculated in one supercell, of 80 atoms and with one wave vector for its electrons, and interpolated to a mesh of 8×20×6, with a correction for longer polar waves.", "A broadening of the levels by 20 meV leaves the polar phonons' part of the slope unsure by about 20%, and usually too steep.", "With Sb, spin–orbit coupling can change an edge and its shift.", "The vibrations are calculated without rVV10, in the cell that was relaxed with it.", "Fröhlich's binding, αħω, is what the field of the polar phonons alone would give a carrier at its band edge, and is only for comparison. Its mass is the square of the mean of √m over directions and over the edge's bands, a polar phonon's energy from the edge.", "A band edge's k is in the reciprocal vectors of the cell that is given.", "The remaining notes are on the crystal's structure and ground state.", "The gap in r²SCAN+rVV10 is typically 20 to 30% too narrow, by our tests."], "caution": "Some of these results are doubtful; see the notes after them.", "values": {"slope_at_300_K_meV_per_K": null, "zero_point_shift_meV": null, "shift_at_300_K_meV": null, "change_from_0_to_300_K_meV": null, "band_gap_at_300_K_in_r²SCAN+rVV10_eV": null, "by_vibrations_at_a_fixed_lattice": {"slope_at_300_K_meV_per_K": -0.64, "zero_point_shift_meV": -135, "shift_at_300_K_meV": -271}, "valence_edge_at_a_fixed_lattice": {"at": "a point near k = (0.22, 0.12, 0)", "slope_at_300_K_meV_per_K": 0.3, "zero_point_shift_meV": 69, "shift_at_300_K_meV": 133}, "conduction_edge_at_a_fixed_lattice": {"at": "Γ", "slope_at_300_K_meV_per_K": -0.33, "zero_point_shift_meV": -67, "shift_at_300_K_meV": -138}, "frohlich_coupling": {"hole": 2.0, "electron": 1.5}, "frohlich_binding_meV": {"hole": 51, "electron": 38}, "frohlich_mass_m_e": {"hole": 1.1, "electron": 0.61}, "mean_electronic_permittivity": 8.4, "mean_static_permittivity": 26.3, "mean_polar_phonon_meV": 26, "mean_phonon_meV": 23, "rms_displacement_along_one_axis_pm": {"S": {"0 K": 5.3, "300 K": 10.9}, "In": {"0 K": 4.2, "300 K": 11.1}, "Sb": {"0 K": 4.4, "300 K": 12.7}}}, "structure": {"cell": {"a": 9.325, "b": 3.824, "c": 13.277}, "sites": [["In", "4c", 0.1526, 0.25, 0.0438], ["Sb", "4c", 0.0268, 0.25, 0.6505], ["S", "4c", 0.001, 0.25, 0.8833], ["S", "4c", 0.1587, 0.25, 0.484], ["S", "4c", 0.3094, 0.25, 0.2082]], "relaxed_in": "r²SCAN+rVV10", "starting_structure": "a calculated one from the Materials Project"}, "ground_state": {"method": "r²SCAN+rVV10", "program": "our DFT code", "energy_above_hull_meV_per_atom": 0, "band_gap_eV": 1.66, "band_gap_with_spin_orbit_eV": 1.63, "magnetic_order": "none"}, "notes_on_the_results": {"notes": ["Relaxed again for the vibrations, in the same cell, the atoms move by up to 0.01 Å.", "The thermal expansion is left out, since in the learned potential PET-OMAD, which relaxes the structure in place of DFT, some modes change so steeply with strain that the approximation fails by 300 K, as it does near a soft mode or in a very anharmonic crystal.", "Taken at face value it gives a mean linear coefficient of 35.7 × 10⁻⁶/K.", "Without the expansion there are no totals, and the values at a fixed lattice aren't those of a real crystal.", "Halving that mesh moves the shifts at 0 and 300 K by 19 and 8 meV, and the slope by 0.06 meV/K.", "The valence edge's shift was taken 0.05 Å⁻¹ from it, at the nearest point that the sums' meshes hold, which makes it less sure.", "In VASP's runs for the vibrations, the gap between the wave vectors of the ground state's edges is 1.67 eV before any shift.", "The modes that slide, turn and bend the chains are therefore rough, and so is the slope, which they feed.", "The remaining notes are on the crystal's structure and ground state.", "Learned potentials relaxed some other structures of this formula and put them higher, and DFT didn't calculate them, so one may still be lower."]}, "run_times": {"this_property": ["Our DFT code, r²SCAN single point (20 atoms, 36 k-points): 19 s on 4 vCPUs (AMD EPYC).", "Our DFT code, r²SCAN DFPT permittivity and Born charges with their ground state (20 atoms, 36 k-points, further k-points of its own for the field's response): 55 s on 16 vCPUs (AMD EPYC).", "The learned potential PET-OMAD, relaxation, and quasi-harmonic phonons in supercells (20-atom unit cell): 5.6 min on 4 vCPUs (AMD EPYC).", "Our DFT code, r²SCAN+rVV10 single point with band energies (20 atoms, 20 k-points, bands at 1 k-point): 9 s on 4 vCPUs (AMD EPYC)."]}}